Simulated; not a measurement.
{"material": "amorphous B₀.₆Tm₀.₄O₁.₅ on 4H-SiC", "family": "amorphous insulators on GaN and silicon carbide", "design": {"channel": "4H-SiC", "host": "B", "guest": "Tm", "share": 0.4, "nitrogen": 0}, "what": "one cell of amorphous B₀.₆Tm₀.₄O₁.₅", "formula": "Tm19B29O72", "method": "Quenched from the melt with the learned potential PET-MAD, which also gave the vibrations, and relaxed with its cell in r²SCAN (our DFT code). The gap with vibrations is from one snapshot, so its difference from the gap at rest is noisy. A gap is at Γ. It passes over one filled level for every 20 anions, and up to as many empty ones that are spread over fewer than ten atoms. The optical permittivity is from r²SCAN in VASP.", "check_against_measurements": {"summary": "Barriers for holes were compared with 18 photoemission values from three groups, mostly of simple oxides on GaN. A change of insulator within one group's values was 0.63 eV off, against 1.03 eV for predicting no change, but among the metal oxides alone it was hardly better than predicting no change. Barriers for electrons failed the same check (1.6 eV off, no better than no change), and oxynitrides, the interface's own dipole and the other properties are unchecked.", "properties": {"barrier for holes": {"bar": "missed, with an error in a change of 0.63 eV, where 0.5 was allowed and predicting no change gives 1.03", "least_change_taken_as_resolved": "0.65 eV"}}, "failed": {"barrier for electrons": "an error in a change of 1.63 eV, against a bar of 0.50 and 1.60 for predicting no change"}}, "known_limit": "Against 12 measured cases on GaN and SiC, ten of this method's conduction edges were within about 0.8 eV, as often high as low. MgO's was about 3 eV too low, and that of an oxide of Al and Ti 1.5 eV too high. So a change in the barrier for electrons between insulators was no better than predicting none. Where our DFT code holds a lanthanide's 4f shell in the core, it uses pslibrary's PAW files with an added f projector. That projector was set by agreement with VASP, so a repeat in VASP isn't wholly independent.", "caveats": ["The learned potential treated Tm as Lu. DFT has Tm with its 4f shell in the core, so the edges leave out any 4f levels.", "By our own rule, a cell is partly crystallised if its cations' strongest Bragg peak is over half a perfect crystal's. Glassy ones have 0.15 to 0.4 of it, and some lie between.", "The hybrid's gaps of these glasses can miss those of real films by about 2 eV either way. Silica's is 9.9 eV against a measured 8.9 (Afanas'ev and Stesmans, 2000), and MgO's barriers on GaN are 2.3 eV for holes and 0.1 for electrons, against a measured 1.2 and 2.8 (Supardan and colleagues, 2019)."], "quench_ps": 14.1, "partly_crystallised": false, "density_g_cm3": 5.352, "optical_permittivity_zz": 2.846, "gap_ev": {"r2scan": 5.074, "hse06": 6.235, "dielectric_dependent_pbe0": 7.987, "dielectric_dependent_pbe0_with_vibrations": 7.568}, "cations": {"B": {"anions_around": 3.103, "median_bond_angstrom": 1.378}, "Tm": {"anions_around": 6.895, "median_bond_angstrom": 2.274}}, "largest_force_left_ev_angstrom": 0.043, "structure_from_learned_potential": {"lattice_angstrom": [[11.417, 0.0, 0.0], [0.0, 11.417, 0.0], [0.0, 0.0, 11.417]], "sites_fractional": [["B", 0.6193, 0.9918, 0.7462], ["O", 0.6035, 0.3413, 0.504], ["B", 0.6344, 0.8973, 0.2669], ["O", 0.5373, 0.9455, 0.674], ["O", 0.6054, 0.2243, 0.6708], ["O", 0.0615, 0.0985, 0.3361], ["O", 0.9506, 0.7483, 0.8546], ["B", 0.5968, 0.2292, 0.5519], ["O", 0.0978, 0.3179, 0.0305], ["B", 0.1546, 0.9685, 0.6884], ["O", 0.5073, 0.4434, 0.3092], ["Tm", 0.5154, 0.9587, 0.0254], ["O", 0.8182, 0.5769, 0.2732], ["O", 0.4398, 0.5405, 0.6141], ["Tm", 0.3843, 0.4363, 0.4521], ["O", 0.0461, 0.9329, 0.6324], ["O", 0.7904, 0.3481, 0.7464], ["O", 0.0042, 0.137, 0.9968], ["O", 0.7348, 0.0115, 0.7101], ["O", 0.0896, 0.3531, 0.2714], ["O", 0.1566, 0.6185, 0.57], ["O", 0.6462, 0.8008, 0.3388], ["O", 0.134, 0.5432, 0.8294], ["O", 0.4133, 0.4406, 0.1213], ["O", 0.9237, 0.8094, 0.5385], ["B", 0.9118, 0.0669, 0.9443], ["Tm", 0.3781, 0.8724, 0.7492], ["O", 0.0035, 0.6441, 0.3371], ["B", 0.1245, 0.5073, 0.5901], ["B", 0.0327, 0.86, 0.5341], ["Tm", 0.9524, 0.2455, 0.338], ["Tm", 0.1294, 0.7245, 0.884], ["Tm", 0.7176, 0.1785, 0.8187], ["O", 0.2366, 0.1922, 0.9283], ["O", 0.2653, 0.948, 0.6173], ["O", 0.4886, 0.7862, 0.9066], ["B", 0.6895, 0.6529, 0.5958], ["Tm", 0.6502, 0.6461, 0.8897], ["O", 0.1819, 0.6599, 0.0677], ["O", 0.2749, 0.4011, 0.9729], ["O", 0.3621, 0.1874, 0.7559], ["B", 0.8457, 0.7401, 0.9124], ["B", 0.0648, 0.4466, 0.8279], ["O", 0.8011, 0.0904, 0.9714], ["Tm", 0.184, 0.6885, 0.3986], ["O", 0.4678, 0.5781, 0.8964], ["O", 0.8194, 0.3376, 0.2287], ["O", 0.149, 0.0854, 0.7292], ["B", 0.1841, 0.3827, 0.3378], ["O", 0.8601, 0.0883, 0.2327], ["B", 0.6163, 0.1166, 0.3685], ["O", 0.5891, 0.0334, 0.8548], ["O", 0.1171, 0.8475, 0.4546], ["O", 0.2303, 0.4951, 0.3132], ["B", 0.94, 0.5854, 0.2571], ["B", 0.878, 0.9821, 0.2633], ["B", 0.9627, 0.373, 0.5293], ["Tm", 0.1968, 0.2246, 0.5909], ["B", 0.1851, 0.3074, 0.934], ["B", 0.1832, 0.7739, 0.1059], ["O", 0.1456, 0.8569, 0.0269], ["O", 0.8118, 0.6684, 0.0015], ["B", 0.2903, 0.9724, 0.5003], ["B", 0.4157, 0.2804, 0.6991], ["B", 0.1683, 0.0581, 0.3482], ["O", 0.317, 0.6977, 0.8282], ["O", 0.6679, 0.6099, 0.7076], ["O", 0.8815, 0.8774, 0.2936], ["O", 0.2239, 0.8052, 0.2166], ["O", 0.3766, 0.921, 0.4435], ["O", 0.9468, 0.4576, 0.8407], ["O", 0.7551, 0.7983, 0.8529], ["O", 0.3451, 0.0255, 0.886], ["O", 0.8633, 0.3718, 0.4622], ["O", 0.0069, 0.4741, 0.5787], ["O", 0.2248, 0.0693, 0.4597], ["O", 0.5876, 0.1284, 0.4872], ["O", 0.705, 0.7698, 0.574], ["Tm", 0.6222, 0.4279, 0.6712], ["B", 0.4227, 0.6869, 0.8873], ["O", 0.5516, 0.1344, 0.0854], ["Tm", 0.1571, 0.4818, 0.1329], ["Tm", 0.3204, 0.5053, 0.7668], ["Tm", 0.1431, 0.0177, 0.9179], ["O", 0.6519, 0.2048, 0.3025], ["O", 0.6264, 0.4621, 0.1441], ["Tm", 0.8106, 0.4822, 0.0864], ["Tm", 0.8143, 0.7283, 0.4039], ["O", 0.1269, 0.3397, 0.8266], ["O", 0.4371, 0.2777, 0.9885], ["O", 0.3878, 0.2848, 0.5835], ["O", 0.4589, 0.3725, 0.7624], ["O", 0.7475, 0.4807, 0.8964], ["O", 0.2104, 0.4262, 0.6211], ["O", 0.4431, 0.7502, 0.6102], ["O", 0.3697, 0.636, 0.4476], ["O", 0.6381, 0.9052, 0.1512], ["B", 0.3826, 0.3736, 0.0274], ["B", 0.2825, 0.9193, 0.2046], ["O", 0.3704, 0.9257, 0.13], ["O", 0.1771, 0.8832, 0.7877], ["Tm", 0.7068, 0.4208, 0.3565], ["O", 0.0257, 0.2704, 0.5258], ["B", 0.5184, 0.4495, 0.1907], ["O", 0.9825, 0.5379, 0.1537], ["B", 0.324, 0.1397, 0.8579], ["B", 0.9915, 0.2579, 0.0181], ["Tm", 0.8677, 0.8779, 0.717], ["B", 0.5436, 0.2268, 0.0125], ["O", 0.2335, 0.0128, 0.2585], ["O", 0.6117, 0.9971, 0.3419], ["O", 0.9533, 0.9899, 0.8659], ["O", 0.2426, 0.3136, 0.4124], ["O", 0.6434, 0.2703, 0.9654], ["B", 0.416, 0.6477, 0.5567], ["Tm", 0.7384, 0.1957, 0.1279], ["O", 0.7016, 0.5734, 0.5055], ["Tm", 0.5485, 0.8767, 0.4973], ["B", 0.8298, 0.4271, 0.8272], ["O", 0.8874, 0.3078, 0.0236]]}, "structure_after_r2scan": {"lattice_angstrom": [[11.393, 0.016, 0.252], [0.016, 11.258, 0.139], [0.252, 0.139, 11.317]], "sites_fractional": [["B", 0.6234, 0.9878, 0.7502], ["O", 0.5724, 0.3446, 0.4913], ["B", 0.6356, 0.8928, 0.2631], ["O", 0.5438, 0.9368, 0.6817], ["O", 0.6109, 0.2285, 0.6575], ["O", 0.0162, 0.0577, 0.3698], ["O", 0.9469, 0.7435, 0.8596], ["B", 0.5872, 0.2303, 0.5423], ["O", 0.1054, 0.3136, 0.0179], ["B", 0.1613, 0.9673, 0.6887], ["O", 0.5207, 0.4694, 0.2886], ["Tm", 0.5086, 0.9517, 0.0264], ["O", 0.8207, 0.5849, 0.2781], ["O", 0.4318, 0.54, 0.6073], ["Tm", 0.393, 0.4351, 0.4434], ["O", 0.0533, 0.9355, 0.6322], ["O", 0.7744, 0.3593, 0.7433], ["O", 0.008, 0.1337, 0.9879], ["O", 0.7389, 0.012, 0.7102], ["O", 0.1006, 0.3379, 0.2695], ["O", 0.1339, 0.639, 0.5645], ["O", 0.6494, 0.803, 0.3463], ["O", 0.1196, 0.5301, 0.8443], ["O", 0.4127, 0.4632, 0.1141], ["O", 0.9344, 0.8093, 0.5421], ["B", 0.9152, 0.0662, 0.9358], ["Tm", 0.3788, 0.8611, 0.7498], ["O", 0.0051, 0.656, 0.3298], ["B", 0.1015, 0.5245, 0.5825], ["B", 0.036, 0.8698, 0.5335], ["Tm", 0.9439, 0.2516, 0.3381], ["Tm", 0.1253, 0.7162, 0.8867], ["Tm", 0.711, 0.1826, 0.816], ["O", 0.2553, 0.1805, 0.936], ["O", 0.2726, 0.9484, 0.6165], ["O", 0.4798, 0.771, 0.9118], ["B", 0.6851, 0.6551, 0.6067], ["Tm", 0.6469, 0.6317, 0.9138], ["O", 0.1929, 0.6526, 0.0656], ["O", 0.2853, 0.3972, 0.9726], ["O", 0.4023, 0.1645, 0.7719], ["B", 0.8404, 0.7389, 0.9226], ["B", 0.0787, 0.422, 0.8183], ["O", 0.805, 0.0981, 0.9605], ["Tm", 0.1824, 0.6881, 0.3877], ["O", 0.4658, 0.5608, 0.8882], ["O", 0.8104, 0.3479, 0.2321], ["O", 0.157, 0.0853, 0.7318], ["B", 0.1869, 0.3798, 0.3379], ["O", 0.8727, 0.1023, 0.2407], ["B", 0.61, 0.1203, 0.3576], ["O", 0.5909, 0.0312, 0.8585], ["O", 0.1147, 0.874, 0.4352], ["O", 0.2229, 0.4973, 0.3103], ["B", 0.9422, 0.5918, 0.256], ["B", 0.9232, 0.0094, 0.3034], ["B", 0.9464, 0.3819, 0.5256], ["Tm", 0.1806, 0.2331, 0.5934], ["B", 0.2063, 0.298, 0.9326], ["B", 0.1878, 0.7662, 0.1052], ["O", 0.1434, 0.8494, 0.0295], ["O", 0.8095, 0.676, 0.0221], ["B", 0.2937, 0.9909, 0.501], ["B", 0.4146, 0.2716, 0.7123], ["B", 0.1322, 0.0025, 0.3793], ["O", 0.3147, 0.6833, 0.823], ["O", 0.6577, 0.612, 0.7203], ["O", 0.885, 0.8992, 0.3109], ["O", 0.2277, 0.7957, 0.2148], ["O", 0.3884, 0.9576, 0.4394], ["O", 0.9673, 0.3877, 0.8012], ["O", 0.7489, 0.7909, 0.8613], ["O", 0.3476, 0.0021, 0.8936], ["O", 0.8444, 0.3699, 0.4665], ["O", 0.9855, 0.4908, 0.5595], ["O", 0.2021, 0.0674, 0.465], ["O", 0.5821, 0.1261, 0.4807], ["O", 0.7137, 0.7703, 0.5782], ["Tm", 0.6128, 0.4352, 0.662], ["B", 0.4195, 0.6702, 0.8834], ["O", 0.5661, 0.1241, 0.0826], ["Tm", 0.1627, 0.4736, 0.1265], ["Tm", 0.3124, 0.4914, 0.7631], ["Tm", 0.1461, 0.0111, 0.9195], ["O", 0.6379, 0.2157, 0.2935], ["O", 0.6198, 0.5166, 0.1008], ["Tm", 0.8195, 0.4874, 0.0867], ["Tm", 0.8243, 0.7445, 0.4023], ["O", 0.1695, 0.3312, 0.8144], ["O", 0.4457, 0.2792, 0.015], ["O", 0.3648, 0.2869, 0.6059], ["O", 0.458, 0.3668, 0.7684], ["O", 0.8027, 0.4965, 0.8931], ["O", 0.1818, 0.4413, 0.6187], ["O", 0.4415, 0.7536, 0.5929], ["O", 0.3632, 0.6344, 0.4395], ["O", 0.627, 0.8856, 0.1478], ["B", 0.3915, 0.3825, 0.0299], ["B", 0.2655, 0.9223, 0.2096], ["O", 0.3569, 0.9466, 0.1386], ["O", 0.1781, 0.8765, 0.7868], ["Tm", 0.7016, 0.4369, 0.3606], ["O", 0.0148, 0.2809, 0.5221], ["B", 0.5224, 0.4851, 0.1684], ["O", 0.9886, 0.5369, 0.1564], ["B", 0.3415, 0.1208, 0.8663], ["B", 0.9982, 0.2543, 0.0137], ["Tm", 0.868, 0.8719, 0.7224], ["B", 0.5539, 0.2283, 0.0236], ["O", 0.193, 0.998, 0.2678], ["O", 0.6169, 0.002, 0.3271], ["O", 0.9574, 0.9825, 0.8641], ["O", 0.2482, 0.3164, 0.4161], ["O", 0.6515, 0.2822, 0.9734], ["B", 0.4118, 0.649, 0.5463], ["Tm", 0.7488, 0.1903, 0.1304], ["O", 0.6856, 0.5697, 0.5181], ["Tm", 0.5545, 0.893, 0.4967], ["B", 0.8471, 0.4202, 0.8131], ["O", 0.8969, 0.3076, 0.0337]]}, "run_times": ["r²SCAN and HSE06 on the channel's crystal in our DFT code (8 atoms): 8 s on 16 vCPUs (Intel Xeon).", "melt, quench and vibrations of the glass with PET-MAD, 6 runs (120 atoms): 2,386 to 2,698 s each on 4 vCPUs (AMD EPYC).", "r²SCAN relaxation of the glass in our DFT code, 6 runs (120 atoms): 343 to 476 s each on 16 vCPUs (AMD EPYC, Intel Xeon).", "levels of the glass in our DFT code, once with HSE06 and twice with dielectric-dependent PBE0, 6 runs (120 atoms): 217 to 1,059 s each on 16 vCPUs (AMD EPYC, Intel Xeon).", "melt and quench of the insulator on the channel with PET-MAD, 10 runs (285 atoms): 696 to 2,071 s each on 16 vCPUs (AMD EPYC, Intel Xeon).", "r²SCAN relaxation of the stack in our DFT code, 10 runs (381 atoms): 210 to 502 s each on 16 vCPUs (AMD EPYC, Intel Xeon)."]}